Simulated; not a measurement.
{"formula": "KLi3U4S12", "space_group": "Im-3", "property": "magnetic ground state among collinear orders", "method": {"name": "r²SCAN", "program": "dft", "known_error": "On compounds of Ce, Yb and the actinides in our tests, it told rightly whether a magnet has a net moment or is an antiferromagnet in 29 of 41, and gave moments to 30 of 43 that have no magnetic order. Its competing phases and elements may have used any of our builds. Put on one zero, their energies agreed within 0.13 meV per atom in nine of ten, but about one magnetic run in fifty ended in another state."}, "notes": ["The moments are spins alone, and a site's is that within a sphere whose radius is about 0.4 of its atom's shortest bond.", "The values with spin–orbit coupling rest on a further run, with no atom moved and the spins started along c. All the others leave it out. A small change in an actinide's spin doesn't show that the coupling matters little.", "A partly filled 5f shell has several states in r²SCAN, and a calculation can end in one that is up to 0.1 eV per atom above the lowest, with another gap and another ranking of the magnetic orders.", "The moments on uranium are the spins alone, without the orbital moment, which opposes the spin and is usually as large or larger. The real moments on uranium, and their order, may be quite different, or they may vanish.", "r²SCAN puts the filled 5f levels of uranium too high and the empty ones too low, so the real gap may be much wider than r²SCAN's.", "With spin–orbit coupling a gap in r²SCAN is usually too narrow, so it needn't be nearer the real one than the gap without."], "caution": "Some of these results are doubtful; see the notes after them.", "structure": {"cell": {"a": 9.841}, "sites": [["K", "2a", 0, 0, 0], ["Li", "6b", 0, 0.5, 0.5], ["U", "8c", 0.25, 0.25, 0.25], ["S", "24g", 0, 0.1808, 0.3069]], "relaxed_in": "r²SCAN", "starting_structure": "a calculated one from the Alexandria database"}, "values": {"magnetic_order": "antiferromagnetic", "kind_of_order_is_decided_in_this_method": true, "net_moment_μB_per_formula_unit": 0.0, "site_moments_μB": {"U": [1.23, -1.23]}, "with_spin_orbit": {"sizes_of_spin_moments_μB": {"U": 1.12}}, "without_it_on_the_same_k_points": {"sizes_of_spin_moments_μB": {"U": 1.23}}, "list_of_orders": [{"order": "the ground state's order (spins opposed in all of the U–U pairs at 4.92 Å)", "energy_meV_per_magnetic_atom": -18.1}, {"order": "spins opposed in 2/3 of the U–U pairs at 4.92 Å", "energy_meV_per_magnetic_atom": -12.3}, {"order": "spins opposed in half of the U–U pairs at 4.92 Å", "energy_meV_per_magnetic_atom": -9.2}, {"order": "spins opposed in 1/3 of the U–U pairs at 4.92 Å", "energy_meV_per_magnetic_atom": -6.2}, {"order": "parallel spins", "energy_meV_per_magnetic_atom": 0}]}, "ground_state": {"method": "r²SCAN", "program": "dft", "energy_above_hull_meV_per_atom": 77}, "notes_on_the_results": {"notes": ["By their coarse meshes of k-points, the list's energies can be several meV off.", "Spins are opposed in all of the U–U pairs at 4.92 Å and in none at 6.96 Å. The spins form alternating (111) layers, 2.8 Å apart. The pairs that S bridges at over 140° are U–S–U at 4.92 Å (141°), all opposed.", "This is the lowest state found from ten collinear starts. The list's distances and energies, per U, are from rougher runs with fewer k-points, on the structure relaxed from parallel spins. With the full k-points, and relaxed only where that promised a gain, this state lies 18.2 meV per U below parallel spins. Relaxing this order promised next to no gain, so its structure is the one to which the parallel start relaxed. The list leaves out the state without moments, which lies at +687.", "The ground state's band edges weren't searched for again with spin–orbit coupling, so its gap with that may be too wide."]}}